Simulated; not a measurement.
{"formula": "Mg2IrSi2", "space_group": "C2/m", "property": "relaxed structure and formation energy", "method": {"name": "r²SCAN", "program": "our DFT code", "known_error": "On alloys and other crystals with few anions or none in our tests, it missed measured formation enthalpies by 0.05 eV per atom and volumes by 1.5% on average. Its competing phases and elements may have used any of our builds. Put on one zero, their energies agreed within 0.13 meV per atom in nine of ten, but about one magnetic run in fifty ended in another state."}, "notes": ["A learned potential took the relaxation's first steps, and DFT finished it. No distortion of lower symmetry was looked for, except any that an order of spins or orbitals brings, so the crystal may be unstable against one.", "The values with spin–orbit coupling rest on a further run, with no atom moved. All the others leave it out. In our tests on six compounds, our DFT code and VASP differed by 0.01 eV per atom on average in the coupling's effect on the formation energy.", "The hull is built from a list of measured and predicted phases of these elements, in the same method. Most of those were relaxed by a learned potential and then loosely by DFT, which in a few left the potential's cell as it was.", "In our tests the cohesive energies of 22 transition metals missed by 0.4 eV per atom on average, and a compound carries its elements' errors in proportion.", "The states at the Fermi level are averaged over about 0.1 eV.", "A label such as Mg1 counts that element's sites, in the structure's order.", "The formation energy is relative to hcp Mg, fcc Ir and diamond Si."], "values": {"formation_energy_eV_per_atom": -0.493, "energy_above_hull_meV_per_atom": 22, "cohesive_energy_eV_per_atom": 4.47, "band_gap_eV": 0.0, "states_at_fermi_level_per_eV_per_atom": 0.26, "unenhanced_sommerfeld_coefficient_mJ_per_K2_per_mol_of_atoms": 0.61, "density_g_per_cm3": 5.88, "volume_Å3_per_atom": 16.77, "magnetic_order": "none", "formation_energy_with_spin_orbit_eV_per_atom": -0.483, "band_gap_with_spin_orbit_eV": 0.0, "states_at_fermi_level_with_spin_orbit_per_eV_per_atom": 0.26, "dimensions_of_bonding": 3, "is_polar": false, "nearest_neighbours_Å": {"Si–Si": 2.35, "Ir–Si": 2.36, "Mg–Si": 2.77}, "neighbours": {"Mg1": "7 Si at 2.77 to 3.26 Å, 4 Ir (1 at 2.85, 2 at 2.94 and 1 at 2.99 Å) and 4 Mg (2 at 3.37, 1 at 3.38 and 1 at 3.39 Å)", "Mg2": "6 Si (1 at 2.81, 1 at 2.87 and 4 at 2.89 Å), 2 Ir at 3.05 Å and 6 Mg (3 at 3.37, 1 at 3.38 and 2 at 3.44 Å)", "Ir": "4 Si (2 at 2.36, 1 at 2.39 and 1 at 2.40 Å) and 6 Mg at 2.85 to 3.05 Å", "Si1": "3 Ir (2 at 2.36 and 1 at 2.39 Å), 1 Si at 2.37 Å and 5 Mg (1 at 2.81, 2 at 2.87 and 2 at 2.93 Å) [1 more Mg at 3.26 Å]", "Si2": "1 Si at 2.35 Å, 1 Ir at 2.40 Å (Si–Si–Ir 116°) and 7 Mg (2 at 2.77, 1 at 2.87 and 4 at 2.89 Å)"}, "shortest_distances_of_other_pairs_Å": {"Ir–Ir": 3.16}, "lowest_mixture_of_other_formulas": [{"formula": "MgIrSi", "space_group": "Pnma", "share_of_atoms": 0.6, "formation_energy_eV_per_atom": -0.757, "structure_is_from": "OQMD"}, {"formula": "Mg2Si", "space_group": "Fm-3m", "share_of_atoms": 0.3, "formation_energy_eV_per_atom": -0.204, "structure_is_from": "the Materials Project"}, {"formula": "Si", "share_of_atoms": 0.1}], "energy_above_that_mixture_meV_per_atom": 22}, "structure": {"cell": {"a": 9.833, "b": 4.065, "c": 9.492, "beta": 117.89}, "sites": [["Mg", "4i", 0.006, 0, 0.1813], ["Mg", "4i", 0.1929, 0, 0.6087], ["Ir", "4i", 0.2734, 0, 0.1372], ["Si", "4i", 0.3639, 0, 0.9428], ["Si", "4i", 0.4889, 0, 0.618]], "relaxed_in": "r²SCAN", "before_relaxation": {"source": "a calculated one from the Open Quantum Materials Database", "space_group": "C2/m", "cell": {"a": 9.835, "b": 4.087, "c": 9.534, "beta": 117.47}, "sites": [["Mg", "4i", 0.0057, 0, 0.1815], ["Mg", "4i", 0.1934, 0, 0.6082], ["Ir", "4i", 0.2742, 0, 0.1409], ["Si", "4i", 0.3641, 0, 0.943], ["Si", "4i", 0.4868, 0, 0.6173]]}}, "notes_on_the_results": {"notes": ["Another structure of this formula, one from OQMD in space group P4/mbm, lies 13 meV per atom below the crystal. That structure has a formation energy of −0.506 eV per atom and 16.1 Å³ per atom, and is listed with 10 atoms in its primitive cell. On its own mesh of k-points, that structure's gap is zero in r²SCAN.", "No moments survive from a start with parallel spins."]}, "run_times": {"relaxation_and_ground_state": ["The learned potential PET-MAD, first guess at the structure, which DFT may not use (10 atoms): 12 s on 4 vCPUs (AMD EPYC).", "Our DFT code, r²SCAN single point, 2 runs (10 atoms): 10 s (64 k-points, spin-polarised) and 11 s (240 k-points, light settings) on 4 vCPUs (Intel Xeon).", "Our DFT code, r²SCAN single point, 2 runs (10 atoms): 9 s (240 k-points, spin-polarised, light settings) and 11 s (540 k-points) on 16 vCPUs (Intel Xeon).", "Our DFT code, r²SCAN relaxation, 2 runs (10 atoms): 12 s (240 k-points, 6 steps) and 15 s (540 k-points, 5 steps) on 16 vCPUs (Intel Xeon).", "Our DFT code, r²SCAN single point with band energies (10 atoms, 288 k-points, bands at 346 k-points): 22 s on 16 vCPUs (Intel Xeon).", "Our DFT code, r²SCAN single point with density of states (10 atoms, 135 k-points, 1,080-point k-mesh for the density of states): 9 s on 16 vCPUs (Intel Xeon).", "Our DFT code, r²SCAN+SOC single point with density of states (10 atoms, 135 k-points, 1,080-point k-mesh for the density of states): 48 s on 16 vCPUs (Intel Xeon).", "Together these used 36 vCPU-minutes."]}}